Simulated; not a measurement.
{"formula": "Rb2CrCl4", "space_group": "I4/mmm", "property": "magnetic ground state among collinear orders", "method": {"name": "r²SCAN+U+rVV10 (U = 1 eV on Cr)", "program": "dft", "known_error": "On oxides and halides with a U in our tests, it told rightly whether a magnet has a net moment or is an antiferromagnet in 158 of 184, missed measured ordered moments by 0.3 μB on average, and gave an order to 10 of 11 that really have none. Its competing phases and elements may have used one too. Put on one zero, their energies agreed within 0.13 meV per atom in nine of ten, but about one magnetic run in fifty ended in another state."}, "notes": ["The moments are spins alone, and a site's is that within a sphere whose radius is about 0.4 of its atom's shortest bond.", "The polarisation is averaged over about 0.1 eV."], "caution": "Some of these results are doubtful; see the notes after them.", "values": {"magnetic_order": "ferromagnetic", "kind_of_order_is_decided_in_this_method": false, "net_moment_μB_per_formula_unit": 4.0, "magnetisation_T": 0.24, "site_moments_μB": {"Cr": 3.51}, "spin_polarisation_at_fermi_level_percent": 100, "whole_band_gap_of_the_insulating_spin_eV": 5.73, "list_of_orders": [{"order": "parallel spins", "energy_meV_per_magnetic_atom": 0}, {"order": "spins opposed in none of the Cr–Cr pairs at 5.00 Å and all at 8.66 Å", "energy_meV_per_magnetic_atom": 0.1}, {"order": "spins opposed in 1/4 of the Cr–Cr pairs at 5.00 Å and 3/4 at 8.66 Å", "energy_meV_per_magnetic_atom": 42}, {"order": "spins opposed in half of the Cr–Cr pairs at 5.00 Å and half at 8.66 Å", "energy_meV_per_magnetic_atom": 53}, {"order": "spins opposed in all of the Cr–Cr pairs at 5.00 Å and half at 8.66 Å", "energy_meV_per_magnetic_atom": 72}]}, "measured": ["Measured: ordered moment 3.8 μB (K2NiF4 type, for Cr, 4.3 K, neutron scattering).", "Measured on Rb2CrCl4 (phase not stated): saturation magnetisation 0.227 T."], "structure": {"cell": {"a": 5.009, "c": 15.768}, "sites": [["Rb", "4e", 0, 0, 0.36], ["Cr", "2a", 0, 0, 0], ["Cl", "4c", 0, 0.5, 0], ["Cl", "4e", 0, 0, 0.1547]], "relaxed_in": "r²SCAN+U+rVV10 (U = 1 eV on Cr)", "starting_structure": "a calculated one from the Materials Project"}, "ground_state": {"method": "r²SCAN+U+rVV10", "program": "dft", "energy_above_hull_meV_per_atom": 11}, "notes_on_the_results": {"notes": ["By their coarse meshes of k-points, the list's energies can be several meV off.", "The crystal lies 11 meV per atom above another structure of this formula, one from the Materials Project in space group Cmce.", "The magnetic order is undecided, since the lowest states are too close to rank with confidence. One of them has opposed spins and no net moment, and the values are for another. The pairs that Cl bridges at over 140° are Cr–Cl–Cr at 5.01 Å (180°).", "This is the lowest state found from five collinear starts. The list's distances and energies, per Cr, are from rougher runs with fewer k-points, on the structure relaxed from parallel spins. With the two compared states relaxed and with the full k-points, the best other state lies within 0.1 meV per Cr of it.", "The Cr ions lie on a symmetry axis and, by a rough count from the net moment, may have their d level partly filled, and no run started from a Jahn–Teller distortion that alternates from ion to ion. So r²SCAN+U+rVV10 could have missed a gap that needs such a distortion, or an order of the orbitals or charges.", "The electrons with a U may settle in several states, and this is the lowest that a search found in this cell.", "It is a half-metal, with its gap in the minority spin.", "The crystal comes out as a metal with its U, which suits insulators: a U favours moments, and an order of charges or orbitals that would open a gap can be missed."]}}